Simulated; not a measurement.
{"formula": "SrAg2BiF8", "space_group": "P-1", "property": "dielectric response", "method": {"name": "PBEsol+U (U = 5 eV on Ag) perturbation theory, at 0 K", "program": "dft", "known_error": "In our tests of PBEsol on magnetic insulators, nearly all with a U, the electronic permittivity was typically 17% above the measured one (17 crystals, whose mean errors ran from 5 to 40%), and the static one typically 15% off, mostly too high, and at worst by about 43% (19, many measured at room temperature), but no tested crystal had a moment on a 4d or 5d metal."}, "notes": ["HSE06, or a U, can also open a gap in a crystal that is really a metal, and an insulator's response then doesn't apply to it.", "The remaining notes are on the crystal's structure and ground state.", "Without a U, r²SCAN can turn an insulating oxide or halide with moments into a metal.", "r²SCAN can give a metal moments that are too large, or that the real one lacks, and can choose the wrong order."], "caution": "Some of these results are doubtful; see the notes after them.", "structure": {"cell": {"a": 4.069, "b": 5.599, "c": 7.982, "alpha": 85.32, "beta": 90.01, "gamma": 87}, "sites": [["Ag", "2i", 0.4927, 0.4965, 0.2446], ["Sr", "1a", 0, 0, 0], ["Bi", "1b", 0, 0, 0.5], ["F", "2i", 0.0287, 0.7571, 0.7518], ["F", "2i", 0.0318, 0.7519, 0.2809], ["F", "2i", 0.4773, 0.2362, 0.4773], ["F", "2i", 0.4791, 0.2548, 0.98]], "relaxed_in": "r²SCAN", "starting_structure": "a calculated one from the Alexandria database"}, "values": {"static_permittivity": null, "electronic_permittivity": null, "ionic_permittivity": null, "refractive_index": null, "principal_refractive_indices": null, "birefringence": null, "reflectance_below_the_gap": null, "electronic_polarisability_Å3_per_formula_unit": null, "static_permittivity_tensor": null, "electronic_permittivity_tensor": null, "born_charges_e": null, "infrared_active_frequencies_cm-1": null, "permittivity_that_each_adds": null, "other_optical_frequencies_cm-1": null, "highest_polar_longitudinal_frequency_cm-1": null}, "ground_state": {"method": "r²SCAN", "program": "dft", "energy_above_hull_meV_per_atom": 37, "magnetic_order": "ferromagnetic", "kind_of_order_is_decided_in_this_method": false}, "notes_on_the_results": {"notes": ["No permittivity is given. In r²SCAN the gap is under 0.3 eV, so the crystal was relaxed again in PBEsol+U, with a U of 5 eV on Ag. These results are for that crystal, and the structure that is given is the one from which it began. The new cell is 0.2% larger. In PBEsol+U the crystal has no gap, so it screens a steady field completely.", "The crystal has no gap in r²SCAN, and a separate run found one of 0.19 eV in HSE06. Spin–orbit coupling, which is left out, may narrow or close this gap. In our tests on 266 insulators with bismuth, it took 0.45 eV off the gap in the median, and up to 1.7.", "The remaining notes are on the crystal's structure and ground state.", "The magnetic order is undecided, since the lowest states are too close to rank with confidence.", "The ground state's Fermi level lies about 0.2 eV above a gap of about 0.4 eV, with 1 electron between them for every 12 atoms, and about 0.2 eV below a gap of about 3.6 eV, with 1 hole between them for every 12 atoms."]}, "run_times": {"this_property": ["PBEsol+U single point, 4 runs (12 atoms, spin-polarised): from 8 s (32 k-points, light settings) to 17 s (48 k-points) on 4 vCPUs (Intel Xeon), summing to 46 s.", "PBEsol+U single point (12 atoms, 480 k-points, spin-polarised): 25 s on 16 vCPUs (AMD EPYC).", "PBEsol+U search for the lowest filling of the orbitals, 2 runs (12 atoms, 18 k-points, spin-polarised, light settings): 10 to 45 s each on 4 vCPUs (Intel Xeon).", "PBEsol+U relaxation (12 atoms, 210 k-points, spin-polarised, 7 steps): 18 s on 16 vCPUs (AMD EPYC).", "PBEsol+U single point with band energies, 3 runs (12 atoms, 480 k-points, spin-polarised): from 23 s (bands at 61 k-points) to 53 s (bands at 30 k-points) on 16 vCPUs, summing to 1.9 min.", "Together these used 49 vCPU-minutes."]}}